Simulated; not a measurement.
{"formula": "Sr2Pt3ZnAs4", "space_group": "P-4m2", "property": "band gap", "method": {"name": "HSE06, without phonons or spin–orbit coupling, but for the values that name the coupling", "program": "dft", "known_error": "In our tests HSE06 closed several narrow gaps, of up to 0.3 eV, and an optical one of 0.75 eV. A zero can also be false where the real crystal has a lower symmetry."}, "structure": {"cell": {"a": 4.443, "c": 10.194}, "sites": [["Sr", "2g", 0, 0.5, 0.2551], ["Pt", "1a", 0, 0, 0], ["Pt", "2g", 0, 0.5, 0.6173], ["Zn", "1b", 0.5, 0.5, 0], ["As", "1c", 0.5, 0.5, 0.5], ["As", "1d", 0, 0, 0.5], ["As", "2g", 0, 0.5, 0.8638]], "relaxed_in": "r²SCAN", "starting_structure": "a calculated one from the Alexandria database"}, "values": {"band_gap_eV": 0.0, "band_gap_with_spin_orbit_eV": 0.0}, "ground_state": {"method": "r²SCAN", "program": "dft", "energy_above_hull_meV_per_atom": 106, "band_gap_eV": 0.0, "band_gap_with_spin_orbit_eV": 0.0, "magnetic_order": "none"}, "notes_on_the_results": {"notes": ["When HSE06 is made self-consistent with spin–orbit coupling, there is still no gap."]}, "run_times": {"this_property": ["HSE06 single point with band energies (10 atoms, 72 k-points, bands at 6 k-points): 32 s on 16 vCPUs (AMD EPYC).", "r²SCAN+SOC single point with band energies (10 atoms, 128 k-points, with a search for the band edges over many further k-points): 20 s on 16 vCPUs (AMD EPYC).", "HSE06+SOC single point with band energies (10 atoms, 72 k-points, bands at 2 k-points): 2.1 min on 32 vCPUs (AMD EPYC).", "Together these used 82 vCPU-minutes."]}}